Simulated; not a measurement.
{"formula": "C31H34Co3O6P3", "space_group": "P1", "property": "effective masses", "method": {"name": "r²SCAN+rVV10 without spin–orbit coupling or phonons, as the bare bands' conductivity masses, averaged over each edge's carriers at 300 K", "program": "The DFT code and BoltzTraP2 26.3.1"}, "notes": ["A carrier's mass is the harmonic mean over directions.", "The distance to the next band is the least at one k-point, among the states within 0.1 eV of the edge.", "A density-of-states mass gives the effective density of states at 300 K, and can lie under the conductivity mass where a band isn't parabolic.", "Values are capped at 50 mₑ. A heavier mass is only rough, and the interpolation's noise can make it far too light.", "Coordinates of k are in the reciprocal axes of the conventional cell.", "The remaining notes are on the crystal's structure and ground state.", "In a crystal of molecules, the gap in r²SCAN+rVV10 was typically 35 to 45% narrower than by G₀W₀ in our tests."], "caution": "The crystal's structure or ground state is in some doubt; see the notes after the results.", "structure": {"cell": {"a": 9.81, "b": 10.08, "c": 10.166, "alpha": 113.28, "beta": 114.48, "gamma": 95.73}, "sites": [["Co", "1a", 0.0081, 0.0091, 0.002], ["Co", "1a", 0.0593, 0.8212, 0.0933], ["Co", "1a", 0.9051, 0.978, 0.1708], ["H", "1a", 0.0081, 0.377, 0.7435], ["H", "1a", 0.0306, 0.3689, 0.016], ["H", "1a", 0.0365, 0.5242, 0.1829], ["H", "1a", 0.0867, 0.1605, 0.7758], ["H", "1a", 0.1352, 0.9894, 0.7338], ["H", "1a", 0.1772, 0.5429, 0.8689], ["H", "1a", 0.1985, 0.5359, 0.1474], ["H", "1a", 0.1976, 0.6983, 0.4394], ["H", "1a", 0.2697, 0.5132, 0.5403], ["H", "1a", 0.3341, 0.9734, 0.627], ["H", "1a", 0.3352, 0.2253, 0.5956], ["H", "1a", 0.4262, 0.5201, 0.3351], ["H", "1a", 0.4611, 0.2945, 0.4545], ["H", "1a", 0.4719, 0.6047, 0.827], ["H", "1a", 0.4785, 0.7454, 0.1201], ["H", "1a", 0.4828, 0.0406, 0.1727], ["H", "1a", 0.5348, 0.0668, 0.9165], ["H", "1a", 0.4912, 0.318, 0.8971], ["H", "1a", 0.5683, 0.366, 0.219], ["H", "1a", 0.5675, 0.7792, 0.5664], ["H", "1a", 0.6252, 0.6647, 0.0935], ["H", "1a", 0.6483, 0.1685, 0.2062], ["H", "1a", 0.6566, 0.0326, 0.72], ["H", "1a", 0.6738, 0.8108, 0.2884], ["H", "1a", 0.6724, 0.1037, 0.3496], ["H", "1a", 0.7027, 0.0383, 0.5705], ["H", "1a", 0.7389, 0.45, 0.6101], ["H", "1a", 0.7577, 0.7513, 0.8472], ["H", "1a", 0.7705, 0.4709, 0.0536], ["H", "1a", 0.8086, 0.188, 0.779], ["H", "1a", 0.8592, 0.4696, 0.3462], ["H", "1a", 0.9822, 0.003, 0.5715], ["H", "1a", 1.0029, 0.7296, 0.5789], ["H", "1a", 1.0042, 0.5394, 0.7143], ["C", "1a", 0.0383, 0.0366, 0.7025], ["C", "1a", 0.0485, 0.501, 0.8058], ["C", "1a", 0.0702, 0.4927, 0.0879], ["C", "1a", 0.1299, 0.8696, 0.9665], ["C", "1a", 0.1736, 0.1618, 0.0875], ["C", "1a", 0.252, 0.8613, 0.246], ["C", "1a", 0.2874, 0.7376, 0.5655], ["C", "1a", 0.3274, 0.6347, 0.6224], ["C", "1a", 0.3634, 0.8929, 0.6718], ["C", "1a", 0.4417, 0.6868, 0.7852], ["C", "1a", 0.4769, 0.9453, 0.8349], ["C", "1a", 0.4581, 0.2941, 0.6649], ["C", "1a", 0.5158, 0.8426, 0.8937], ["C", "1a", 0.5287, 0.3328, 0.5857], ["C", "1a", 0.5521, 0.5665, 0.3874], ["C", "1a", 0.5457, 0.3461, 0.8338], ["C", "1a", 0.6033, 0.7691, 0.1559], ["C", "1a", 0.6097, 0.0711, 0.2187], ["C", "1a", 0.6328, 0.4793, 0.3233], ["C", "1a", 0.6327, 0.7128, 0.5191], ["C", "1a", 0.6864, 0.4209, 0.6742], ["C", "1a", 0.7038, 0.4337, 0.9226], ["C", "1a", 0.7521, 0.0654, 0.6994], ["C", "1a", 0.7765, 0.4703, 0.8432], ["C", "1a", 0.7955, 0.5378, 0.3946], ["C", "1a", 0.7953, 0.7744, 0.5879], ["C", "1a", 0.8644, 0.8364, 0.9586], ["C", "1a", 0.8766, 0.6846, 0.5267], ["C", "1a", 0.8942, 0.1228, 0.0861], ["C", "1a", 0.973, 0.8343, 0.2369], ["C", "1a", 0.9905, 0.1309, 0.3699], ["P", "1a", 0.6632, 0.9128, 0.108], ["P", "1a", 0.8973, 0.9698, 0.7533], ["P", "1a", 0.9858, 0.5784, 0.9577], ["O", "1a", 0.0437, 0.2377, 0.4973], ["O", "1a", 0.2072, 0.8409, 0.9033], ["O", "1a", 0.2865, 0.2545, 0.1336], ["O", "1a", 0.3798, 0.8864, 0.3441], ["O", "1a", 0.8461, 0.2264, 0.0955], ["O", "1a", 0.971, 0.7817, 0.3207]], "relaxed_in": "r²SCAN+rVV10", "starting_structure": "a measured one from the Crystallography Open Database"}, "values": {"electron_mass_mₑ": "over 50", "electron_masses_by_direction_mₑ": {"at 24° from [101]": "over 50", "at 18° from c": "over 50", "at 14° from the normal to the ac plane": "over 50"}, "electron_density_of_states_mass_mₑ": 19, "effective_density_of_conduction_states_at_300_K_per_cm3": 2e+21, "conduction_bottom_at": "zone-boundary point k = (0.5, 0.5, −0.5)", "distance_to_the_next_conduction_band_eV": 0.57, "hole_mass_mₑ": "over 50", "hole_masses_by_direction_mₑ": {"at 10° from [10−1]": 42, "at 9° from [101]": "over 50", "at 5° from the normal to the ac plane": "over 50"}, "hole_density_of_states_mass_mₑ": 16, "effective_density_of_valence_states_at_300_K_per_cm3": 1.6e+21, "valence_top_at": "zone-boundary point k = (0.5, 0, −0.5)", "distance_to_the_next_valence_band_eV": 0.0}, "ground_state": {"method": "r²SCAN+rVV10", "program": "dft", "energy_above_hull_meV_per_atom": 220, "magnetic_order": "none"}, "notes_on_the_results": {"notes": ["The conduction band comes within 0.02 eV of its bottom at the zone-boundary point k = (0.5, 0, −0.5) too.", "Electrons, whose edge lies at the zone-boundary point k = (0.5, 0.5, −0.5): 290 mₑ at 24° from [101], 610 at 18° from c and 1400 at 14° from the normal to the ac plane, with a harmonic mean of 520. Their band comes within 0.02 eV of that edge at the zone-boundary point k = (0.5, 0, −0.5), where the gap counts as direct. Their density-of-states mass, with all bands and valleys, is 18.7 mₑ. At the edge's own wavevector, the next band lies 0.61 eV higher. Among the states within 0.1 eV of the edge, that vertical distance falls to about 0.57 eV.", "Holes, whose edge lies at the zone-boundary point k = (0.5, 0, −0.5): 41.5 mₑ at 10° from [10−1], 84 at 9° from [101] and 520 at 5° from the normal to the ac plane, with a harmonic mean of 79. Their density-of-states mass, with all bands and valleys, is 15.9 mₑ. At the edge's own wavevector, the next band lies 0.05 eV lower. Among the states within 0.1 eV of the edge, that vertical distance falls to zero.", "The remaining notes are on the crystal's structure and ground state.", "The crystal's relaxation moved far from the starting structure.", "Its volume ends 7% smaller than in the measured structure from which it began. The calculation leaves out thermal and zero-point expansion."], "on_the_method": {"known_error": "We have no test on crystals of molecules or on bands as narrow as its electrons' and holes', whose masses depend strongly on the functional, and whose real carriers often hop as small polarons."}}, "run_times": {"this_property": ["r²SCAN+rVV10 single point with band energies, 5 runs (77 atoms, 18 k-points): from 21 s (bands at 1 k-point) to 5.5 min (bands at 320 k-points) on 16 vCPUs (AMD EPYC), summing to 12 min.", "BoltzTraP2, band interpolation and Boltzmann transport (77 atoms, 4 bands, 42 irreducible k-points): 2 s on 4 vCPUs (Intel Xeon).", "Together these used 3.2 vCPU-hours."]}}